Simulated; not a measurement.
{"formula": "CrZn2Al", "space_group": "P4/mmm", "property": "relaxed structure and formation energy", "method": {"name": "r²SCAN", "program": "dft", "known_error": "On magnetic metals in our tests, it missed measured formation enthalpies by 0.08 eV per atom and volumes by 2% on average. Its competing phases and elements may have used any of our builds. Put on one zero, their energies agreed within 0.13 meV per atom in nine of ten, but about one magnetic run in fifty ended in another state."}, "notes": ["A learned potential took the relaxation's first steps, and DFT finished it. No distortion of lower symmetry was looked for, except any that an order of spins or orbitals brings, so the crystal may be unstable against one.", "The hull is built from a list of measured and predicted phases of these elements, in the same method. Most of those were relaxed by a learned potential and then loosely by DFT, which in a few left the potential's cell as it was.", "In our tests the cohesive energies of 22 transition metals missed by 0.4 eV per atom on average, and a compound carries its elements' errors in proportion.", "The states at the Fermi level are averaged over about 0.1 eV.", "The formation energy is relative to antiferromagnetic bcc Cr, hcp Zn and fcc Al.", "Our list of phases has no other structure of this formula, so none was compared.", "r²SCAN puts the magnetic metals Cr, Fe and Co too low in energy beside many of their compounds, so one that has been made can seem unstable, most of all where that element is among its competing phases. In our tests, the formation energies of CoSb, Co₂P, Zr₂Co, HfCo₂, FeGe, FeSi and Cr₃Si lay about 0.1 to 0.2 eV per atom above measured ones, but those of Pt's alloys with Cr or Fe (CrPt₃, FePt, FePt₃ and Fe₃Pt) lay about as far below.", "r²SCAN can give a metal moments that are too large, or that the real one lacks, and can choose the wrong order."], "structure": {"cell": {"a": 3.881, "c": 3.761}, "sites": [["Cr", "1a", 0, 0, 0], ["Zn", "2e", 0, 0.5, 0.5], ["Al", "1c", 0.5, 0.5, 0]], "relaxed_in": "r²SCAN", "before_relaxation": {"source": "a calculated one from the Alexandria database", "space_group": "P4/mmm", "cell": {"a": 3.793, "c": 3.921}, "sites": [["Cr", "1a", 0, 0, 0], ["Zn", "2e", 0, 0.5, 0.5], ["Al", "1c", 0.5, 0.5, 0]]}}, "values": {"formation_energy_eV_per_atom": -0.082, "energy_above_hull_meV_per_atom": 41, "cohesive_energy_eV_per_atom": 2.59, "band_gap_eV": 0.0, "states_at_fermi_level_per_eV_per_atom": 0.28, "unenhanced_sommerfeld_coefficient_mJ_per_K2_per_mol_of_atoms": 0.66, "density_g_per_cm3": 6.15, "volume_Å3_per_atom": 14.17, "magnetic_order": "antiferromagnetic", "kind_of_order_is_decided_in_this_method": true, "net_moment_μB_per_formula_unit": 0.0, "dimensions_of_bonding": 3, "is_polar": false, "nearest_neighbours_Å": {"Cr–Zn": 2.7, "Zn–Al": 2.7}, "neighbours": {"Cr": "8 Zn at 2.70 Å and 4 Al at 2.74 Å [cuboctahedron]", "Zn": "4 Cr at 2.70 Å, 4 Al at 2.70 Å and 4 Zn at 2.74 Å [cuboctahedron]", "Al": "8 Zn at 2.70 Å and 4 Cr at 2.74 Å [cuboctahedron]"}, "shortest_distances_of_other_pairs_Å": {"Cr–Cr": 3.76, "Al–Al": 3.76}, "lowest_mixture_of_other_formulas": [{"formula": "CrZn2", "space_group": "P6_3/mmc", "share_of_atoms": 0.5, "formation_energy_eV_per_atom": -0.114, "structure_is_by_analogy": true}, {"formula": "CrAl3", "space_group": "I4/mmm", "share_of_atoms": 0.333, "formation_energy_eV_per_atom": -0.201, "structure_is_from": "the Materials Project"}, {"formula": "Zn", "share_of_atoms": 0.167}], "energy_above_that_mixture_meV_per_atom": 41}, "run_times": {"relaxation_and_ground_state": ["The learned potential PET-OMat, first guess at the structure, which DFT may not use (4 atoms): 9 s on 4 vCPUs (Intel Xeon).", "r²SCAN single point, 11 runs (spin-polarised): from 5 s (4 atoms, 588 k-points, light settings) to 11 s (8 atoms, 384 k-points, light settings) on 4 vCPUs (Intel Xeon), summing to 82 s.", "r²SCAN single point, 3 runs (spin-polarised): from 9 s (16 atoms, 180 k-points, light settings) to 11 s (8 atoms, 1,728 k-points) on 16 vCPUs (AMD EPYC), summing to 31 s.", "r²SCAN relaxation (4 atoms, 686 k-points, spin-polarised, 5 steps): 13 s on 4 vCPUs (Intel Xeon).", "r²SCAN relaxation, 4 runs (spin-polarised): from 6 s (8 atoms, 384 k-points, 6 steps) to 12 s (4 atoms, 3,456 k-points, 5 steps) on 16 vCPUs (AMD EPYC), summing to 38 s.", "r²SCAN single point with band energies (8 atoms, 1,728 k-points, bands at 175 k-points, spin-polarised): 15 s on 16 vCPUs (AMD EPYC).", "Together these used 29 vCPU-minutes."]}}